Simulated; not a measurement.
{"formula": "C16H16ClMnN2O3", "space_group": "P2_1", "property": "effective masses", "method": {"name": "r²SCAN+rVV10 without spin–orbit coupling or phonons, as the bare bands' conductivity masses, averaged over each edge's carriers at 300 K", "program": "The DFT code and BoltzTraP2 26.3.1"}, "notes": ["A carrier's mass is the harmonic mean over directions.", "The distance to the next band is the least at one k-point, among the states within 0.1 eV of the edge.", "The moments are held in their order, which a real crystal may have lost at 300 K. Another order, even of nearly the same energy, can halve or double a heavy mass.", "Values are capped at 50 mₑ. A heavier mass is only rough, and the interpolation's noise can make it far too light.", "Coordinates of k are in the reciprocal axes of the conventional cell.", "The remaining notes are on the crystal's structure and ground state.", "Without a U, the gap in r²SCAN+rVV10 of a compound with moments on an open d shell can be several times too narrow.", "r²SCAN+rVV10 can choose the wrong magnetic order, or give one to a crystal that really has none."], "caution": "Some of these results are doubtful; see the notes after them.", "structure": {"cell": {"a": 10.218, "b": 6.585, "c": 11.558, "beta": 104.72}, "sites": [["N", "2a", 0.1078, -0.0031, 0.283], ["N", "2a", 0.3076, 0.0458, 0.474], ["H", "2a", 0.0037, 0.8572, 0.1293], ["H", "2a", 0.0554, 0.5572, 0.5263], ["H", "2a", 0.0566, 0.0371, 0.5855], ["H", "2a", 0.1235, 0.7509, 0.397], ["H", "2a", 0.1393, 0.5079, 0.0367], ["H", "2a", 0.1561, 0.1449, 0.8128], ["H", "2a", 0.1758, 0.6959, 0.2657], ["H", "2a", 0.2391, 0.7066, 0.667], ["H", "2a", 0.289, 0.7866, 0.132], ["H", "2a", 0.2939, 0.1086, 0.0218], ["H", "2a", 0.3616, 0.6749, 0.8794], ["H", "2a", 0.3703, 0.7426, 0.4567], ["H", "2a", 0.3789, 0.9135, 0.3386], ["H", "2a", 0.4415, 0.9368, 0.625], ["H", "2a", 0.4848, 0.3567, 0.9553], ["H", "2a", 0.4893, 0.0747, 0.8132], ["Mn", "2a", 0.1679, 0.2359, 0.3853], ["C", "2a", 0.021, -0.002, 0.1806], ["C", "2a", 0.0572, 0.6704, 0.8722], ["C", "2a", 0.0618, 0.8529, 0.8073], ["C", "2a", 0.1406, 0.6497, 0.9888], ["C", "2a", 0.1499, 0.008, 0.8634], ["C", "2a", 0.1768, 0.811, 0.3338], ["C", "2a", 0.2248, 0.8053, 0.0425], ["C", "2a", 0.2286, 0.9855, 0.9793], ["C", "2a", 0.2936, 0.5682, 0.7001], ["C", "2a", 0.2907, 0.4087, 0.6187], ["C", "2a", 0.32, 0.8684, 0.4013], ["C", "2a", 0.3626, 0.5493, 0.819], ["C", "2a", 0.3637, 0.2277, 0.6615], ["C", "2a", 0.3726, 0.0595, 0.5849], ["C", "2a", 0.4317, 0.3704, 0.8618], ["C", "2a", 0.433, 0.2131, 0.7832], ["O", "2a", 0.0081, 0.3789, 0.3044], ["O", "2a", 0.0355, 0.1075, 0.5088], ["O", "2a", 0.222, 0.4354, 0.5071], ["Cl", "2a", 0.3105, 0.3463, 0.2529]], "relaxed_in": "r²SCAN+rVV10", "starting_structure": "a measured one from the Crystallography Open Database"}, "values": {"electron_mass_mₑ": "over 50", "electron_masses_by_direction_mₑ": {"at 4° from c": "over 50", "along b": "over 50", "at 4° from the normal to the bc plane": "over 50"}, "electron_density_of_states_mass_mₑ": 16, "effective_density_of_conduction_states_at_300_K_per_cm3": 1.5e+21, "conduction_bottom_at": "zone-boundary point k = (0.5, 0.5, 0)", "distance_to_the_next_conduction_band_of_its_spin_eV": 0.15, "hole_mass_mₑ": "over 50", "hole_masses_by_direction_mₑ": {"at 15° from the normal to the bc plane": "over 50", "along b": "over 50", "at 15° from c": "over 50"}, "hole_density_of_states_mass_mₑ": 18, "effective_density_of_valence_states_at_300_K_per_cm3": 1.8e+21, "valence_top_at": "Γ", "distance_to_the_next_valence_band_of_its_spin_eV": 0.39}, "ground_state": {"method": "r²SCAN+rVV10", "program": "dft", "energy_above_hull_meV_per_atom": 183, "magnetic_order": "antiferromagnetic"}, "notes_on_the_results": {"notes": ["Electrons, whose edge lies at the zone-boundary point k = (0.5, 0.5, 0): 64 mₑ at 4° from c, 65 along b and 300 at 4° from the normal to the bc plane, with a harmonic mean of 87. Their density-of-states mass, with all bands and valleys, is 15.6 mₑ. At the edge's own wavevector, the next band of its spin lies 0.21 eV higher. Among the states within 0.1 eV of the edge, that vertical distance falls to about 0.15 eV.", "Holes, whose edge lies at Γ: 190 mₑ at 15° from the normal to the bc plane, 210 along b and 280 at 15° from c, with a harmonic mean of 220. Their density-of-states mass, with all bands and valleys, is 17.5 mₑ. At the edge's own wavevector, the next band of its spin lies 0.54 eV lower. Among the states within 0.1 eV of the edge, that vertical distance falls to about 0.39 eV.", "HSE06 puts the valence top at zone-boundary point k = (0.5, 0.5, 0), so the holes' masses may differ from these.", "The gap of these bands, 1.70 eV, is well under HSE06's, 3.04, but HSE06 can overstate the gaps of such compounds, so either may be the nearer."], "on_the_method": {"known_error": "We have no test on magnets or on crystals of molecules or on bands as narrow as its electrons' and holes', whose masses depend strongly on the functional, and whose real carriers often hop as small polarons."}}, "run_times": {"this_property": ["r²SCAN+rVV10 single point with band energies, 5 runs (78 atoms, 54 k-points, spin-polarised): from 93 s (bands at 2 k-points) to 9.1 min (bands at 320 k-points) on 16 vCPUs (Intel Xeon), summing to 24 min.", "BoltzTraP2, band interpolation and Boltzmann transport (78 atoms, 8 bands, 37 irreducible k-points): 3 s on 4 vCPUs (Intel Xeon).", "Together these used 6.3 vCPU-hours."]}}